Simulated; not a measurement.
{"formula": "Mg2Ge", "space_group": "Fm-3m", "property": "the gap and the moments in a hybrid functional", "method": {"name": "a hybrid functional, starting from the crystal as relaxed in r²SCAN", "program": "dft", "settings": {"hybrid": "r2SCAN0"}, "run_in": "r²SCAN0", "as_run": ["The DFT code calculated the crystal as relaxed in r²SCAN, with no atom moved, in r²SCAN0, which has 25% exact exchange at every range, with the rest of exchange and correlation from r²SCAN."], "in_general": "Bands and any moments are made self-consistent in the hybrid from the ground state's magnetic order, with atoms held and without spin–orbit coupling. The less a crystal screens, the more exact exchange it needs. In our tests against 125 nonmagnetic solids' measured gaps, HSE06 was mostly nearer where PBE0 gave under 5 eV, which averaged 0.5 too wide. PBE0 was nearer above. Beyond 6.5 eV both fell short. The DFT code gives the levels and the moments, and our own scripts find the band edges among them."}, "notes": ["The DFT code calculated the crystal as relaxed in r²SCAN, with no atom moved, in r²SCAN0, which has 25% exact exchange at every range, with the rest of exchange and correlation from r²SCAN."], "values": {"band_gap_by_r²SCAN0_in_eV": 1.28}, "structure": {"cell": {"a": 6.367}, "sites": [["Mg", "8c", 0.25, 0.25, 0.25], ["Ge", "4a", 0, 0, 0]], "relaxed_in": "r²SCAN", "starting_structure": "a measured one from the Crystallography Open Database"}, "notes_on_the_results": {"notes": ["Band gap (r²SCAN0): 1.28 eV, indirect, from Γ to X. The least direct gap is 2.63 eV, at Γ. r²SCAN's own gap is 0.44 eV, and its least direct gap is 1.67 eV."]}, "run_times": {"this_calculation": ["r²SCAN0 single point (3 atoms, 6×6×6 k-mesh): 5 s on 16 vCPUs (Intel Xeon).", "r²SCAN0 single point with band energies (3 atoms, 6×6×6 k-mesh, bands at 1 k-point): 5 s on 16 vCPUs (Intel Xeon).", "Together these used 2.7 vCPU-minutes."]}}